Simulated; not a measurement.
{"formula": "ZnS", "space_group": "P3m1", "property": "band gap", "method": {"name": "HSE06, without phonons or spin–orbit coupling, but for the values that name the coupling", "program": "dft", "known_error": "In our tests on 150 semiconductors to which it gave 1 to 4 eV, HSE06 missed the measured gap by 0.3 eV on average, and was up to about 1 eV too narrow in ionic ones."}, "structure": {"cell": {"a": 3.809, "c": 24.932}, "sites": [["Zn", "1a", 0, 0, 0], ["Zn", "1a", 0, 0, 0.2502], ["Zn", "1a", 0, 0, 0.5004], ["Zn", "1b", "1/3", "2/3", 0.125], ["Zn", "1b", "1/3", "2/3", 0.3754], ["Zn", "1b", "1/3", "2/3", 0.7502], ["Zn", "1c", "2/3", "1/3", 0.6252], ["Zn", "1c", "2/3", "1/3", 0.8752], ["S", "1a", 0, 0, 0.0936], ["S", "1a", 0, 0, 0.3439], ["S", "1a", 0, 0, 0.594], ["S", "1b", "1/3", "2/3", 0.2187], ["S", "1b", "1/3", "2/3", 0.4691], ["S", "1b", "1/3", "2/3", 0.8439], ["S", "1c", "2/3", "1/3", 0.7188], ["S", "1c", "2/3", "1/3", 0.9688]], "relaxed_in": "r²SCAN", "starting_structure": "a calculated one from the Materials Project"}, "values": {"band_gap_eV": 3.41, "gap_type": "direct", "valence_top_at": "Γ", "conduction_bottom_at": "Γ", "least_direct_gap_eV": 3.41, "band_gap_with_spin_orbit_eV": 3.39}, "measured": ["Measured on ZnS (β, F-43m): band gap 3.66 eV.", "Measured on ZnS (zincblende, F-43m): band gap 3.7 eV (300 K).", "Measured on ZnS (phase not stated): band gap 3.6 eV (bulk).", "Measured on ZnS (zincblende, F-43m): band gap 3.68 eV (300 K).", "Measured on ZnS (β, F-43m): band gap 3.6 eV (0 K)."], "ground_state": {"method": "r²SCAN", "program": "dft", "energy_above_hull_meV_per_atom": 0, "band_gap_eV": 2.74, "magnetic_order": "none"}, "notes_on_the_results": {"notes": ["The gap with spin–orbit coupling is HSE06's, less the 0.02 eV that the coupling takes from the gap in r²SCAN on this structure."]}, "run_times": {"this_property": ["HSE06 single point (16 atoms, 36 k-points): 34 s on 16 vCPUs (AMD EPYC).", "r²SCAN+SOC single point with band energies (16 atoms, 36 k-points, with a search for the band edges): 5.0 min on 16 vCPUs (AMD EPYC).", "Together these used 88 vCPU-minutes.", "Of these, the runs added for a study of the band edges with spin–orbit coupling used 79 vCPU-minutes."]}}